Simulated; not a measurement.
{"formula": "C10H18O3", "space_group": "P-1", "property": "relaxed structure and formation energy", "method": {"name": "r²SCAN+rVV10", "program": "dft", "known_error": "On molecular and organic crystals with hydrogen in our tests, none with a Hubbard U, it put 14 formation energies 0.1 eV per atom below their measured enthalpies, and made volumes 5% too small, on average. Its competing phases and elements may have used any of our builds. Put on one zero, their energies agreed within 0.13 meV per atom in nine of ten, but about one magnetic run in fifty ended in another state."}, "notes": ["The hull is built from a list of measured and predicted phases of these elements, in the same method. Most of those were relaxed by a learned potential and then loosely by DFT, which in a few left the potential's cell as it was.", "The formation energy leaves out zero-point energy, which matters with so much hydrogen.", "The cohesive energy is relative to free atoms, and not to free molecules.", "An organic compound can lie far above the hull and still keep, since its bonds change only over high barriers.", "The groups are judged by their atoms' distances, and leave out bonds to metals.", "A label such as C1 counts that element's sites, in the structure's order.", "The formation energy is relative to graphite, H₂ molecules and O₂ molecules.", "Our list of phases has no other structure of this formula, so none was compared.", "In a crystal of molecules, the gap in r²SCAN+rVV10 was typically 35 to 45% narrower than by G₀W₀ in our tests."], "structure": {"cell": {"a": 5.62, "b": 6.119, "c": 15.518, "alpha": 88.33, "beta": 92.39, "gamma": 63.1}, "sites": [["C", "2i", 0.011, 0.293, 0.4166], ["C", "2i", 0.1954, 0.5861, 0.7381], ["C", "2i", 0.2361, 0.6164, 0.643], ["C", "2i", 0.2398, 0.8667, 0.0974], ["C", "2i", 0.2814, 0.4143, 0.9201], ["C", "2i", 0.3529, 0.7104, 0.2972], ["C", "2i", 0.4092, 0.0523, 0.8284], ["C", "2i", 0.4555, 0.3635, 0.6224], ["C", "2i", 0.4777, 0.4207, 0.7793], ["C", "2i", 0.4813, 0.2536, 0.8566], ["H", "2i", 0.0647, 0.4985, 0.7438], ["H", "2i", 0.0997, 0.7614, 0.7682], ["H", "2i", 0.1241, 0.2369, 0.5381], ["H", "2i", 0.0753, 0.4922, 0.8929], ["H", "2i", 0.0895, 0.9866, 0.1395], ["H", "2i", 0.1802, 0.7288, 0.0762], ["H", "2i", 0.2155, 0.1274, 0.7923], ["H", "2i", 0.2346, 0.9787, 0.0404], ["H", "2i", 0.2017, 0.6487, 0.3083], ["H", "2i", 0.3223, 0.7437, 0.6336], ["H", "2i", 0.2947, 0.3075, 0.9795], ["H", "2i", 0.3222, 0.5665, 0.9376], ["H", "2i", 0.2492, 0.9097, 0.2871], ["H", "2i", 0.3994, 0.9469, 0.8852], ["H", "2i", 0.4832, 0.0347, 0.6099], ["H", "2i", 0.4416, 0.0757, 0.2123], ["H", "2i", 0.4492, 0.6318, 0.4369], ["H", "2i", 0.5577, 0.5401, 0.8056], ["O", "2i", 0.0379, 0.7265, 0.5022], ["O", "2i", 0.2332, 0.2451, 0.3923], ["O", "2i", 0.3354, 0.1995, 0.6142]], "relaxed_in": "r²SCAN+rVV10", "before_relaxation": {"source": "a measured one from the Crystallography Open Database", "space_group": "P-1", "cell": {"a": 5.931, "b": 6.2, "c": 15.951, "alpha": 84.3, "beta": 89.97, "gamma": 62.28}, "sites": [["C", "2i", 0.0209, 0.2834, 0.4212], ["C", "2i", 0.1708, 0.5893, 0.7296], ["C", "2i", 0.2118, 0.6293, 0.6367], ["C", "2i", 0.2666, 0.8324, 0.1071], ["C", "2i", 0.274, 0.4289, 0.9146], ["C", "2i", 0.3899, 0.6885, 0.3015], ["C", "2i", 0.4121, 0.064, 0.8347], ["C", "2i", 0.4338, 0.3842, 0.62], ["C", "2i", 0.442, 0.4402, 0.7711], ["C", "2i", 0.4637, 0.2745, 0.8524], ["H", "2i", 0.0747, 0.4989, 0.7382], ["H", "2i", 0.08, 0.7447, 0.7527], ["H", "2i", 0.0925, 0.2539, 0.5309], ["H", "2i", 0.1031, 0.4896, 0.8916], ["H", "2i", 0.1445, 0.9223, 0.1464], ["H", "2i", 0.2361, 0.7016, 0.0922], ["H", "2i", 0.2472, 0.1287, 0.8064], ["H", "2i", 0.2502, 0.9402, 0.0573], ["H", "2i", 0.2601, 0.6365, 0.311], ["H", "2i", 0.2712, 0.7531, 0.6297], ["H", "2i", 0.2966, 0.3294, 0.9671], ["H", "2i", 0.3036, 0.5645, 0.9239], ["H", "2i", 0.3063, 0.8651, 0.2873], ["H", "2i", 0.4165, 0.9706, 0.887], ["H", "2i", 0.4491, 0.0802, 0.6073], ["H", "2i", 0.4597, 0.0399, 0.2004], ["H", "2i", 0.4813, 0.5987, 0.4311], ["H", "2i", 0.4957, 0.5591, 0.7866], ["O", "2i", 0.0307, 0.7264, 0.4983], ["O", "2i", 0.2327, 0.2288, 0.3972], ["O", "2i", 0.3324, 0.2163, 0.6132]]}}, "values": {"formation_energy_eV_per_atom": -0.346, "energy_above_hull_meV_per_atom": 88, "cohesive_energy_eV_per_atom": 4.46, "band_gap_eV": 5.41, "gap_is_direct": false, "least_direct_gap_eV": 5.47, "density_g_per_cm3": 1.3, "volume_Å3_per_atom": 7.66, "magnetic_order": "none", "covalent_groups_of_non_metals_per_formula_unit": {"C10H18O3": 1}, "dimensions_of_bonding": 0, "is_polar": false, "nearest_neighbours_Å": {"H–O": 0.98, "C–H": 1.09, "C–O": 1.23, "C–C": 1.5}, "neighbours": {"C1": "2 O at 1.23 and 1.31 Å (124° apart) and 1 C at 1.50 Å", "C2 and C6": "2 H at 1.09 Å (107° apart) and 2 C at 1.52 to 1.56 Å (C–C–C 105 to 107°)", "C3 and C9": "1 H at 1.10 Å and 3 C at 1.50 to 1.56 Å", "C4, C5 and C7": "3 H at 1.09 Å and 1 C at 1.53 Å", "C8": "1 H at 1.09 Å, 1 O at 1.45 Å and 2 C at 1.53 Å", "C10": "4 C (3 at 1.53 and 1 at 1.55 Å)", "H1, H2, H4, H5, H6, H7, H8, H9, H10, H11, H12, H13, H14, H16, H17 and H18": "1 C at 1.09 to 1.10 Å", "H3 and H15": "1 O at 0.98 to 1.02 Å, facing 1 O at 1.57 to 1.74 Å (O–H···O 169 to 174°)", "O1 and O3": "1 H at 0.98 to 1.02 Å and 1 C at 1.31 to 1.45 Å", "O2": "1 C at 1.23 Å"}, "lowest_mixture_of_other_formulas": [{"formula": "CH4", "space_group": "I-43m", "share_of_atoms": 0.484, "formation_energy_eV_per_atom": -0.258, "structure_is_from": "the Materials Project"}, {"formula": "H2O", "space_group": "R-3", "share_of_atoms": 0.29, "formation_energy_eV_per_atom": -1.067, "structure_is_from": "the Materials Project"}, {"formula": "C", "share_of_atoms": 0.226}], "energy_above_that_mixture_meV_per_atom": 88}, "measured": ["Measured at an unlisted temperature: a = 5.931 Å, b = 6.200 Å, c = 15.951 Å, α = 84.30°, β = 89.97° and γ = 62.28° (Chemical Communications, 2000; COD 7115126). The relaxed volume is 8.0% smaller. In the measured cell, the relaxed fractional coordinates put every atom but H within 0.24 Å of its measured place, and every H within 0.44 Å. A measured place of H is often rough, above all where it was found with X-rays, which hardly see H and put it too near the atom that it is bonded to."], "notes_on_the_results": {"notes": ["DFT reaches this structure both by itself and after a learned potential has taken the relaxation's first steps. No distortion of lower symmetry was looked for, except any that an order of spins or orbitals brings, so the crystal may be unstable against one.", "Its volume ends 8% smaller than in the measured structure from which it began. The calculation leaves out thermal and zero-point expansion.", "The strongest bonds, judged by their lengths, form separate C₁₀H₁₈O₃ groups, and the shortest contact between those is H–O at 1.57 Å. Between atoms other than H it is O–O at 2.58 Å.", "No moments survive from a start with parallel spins.", "The band gap is indirect, from the zone-boundary point k = (0.5, 0, −0.5) to the zone-boundary point k = (0.5, 0.5, 0). The least direct gap lies at a point near k = (0.46, 0.37, 0.21). Here k is in the reciprocal axes of the conventional cell."]}, "run_times": {"relaxation_and_ground_state": ["The learned potential PET-MAD, first guess at the structure, which DFT may not use (62 atoms): 81 s on 4 vCPUs (AMD EPYC).", "r²SCAN+rVV10 single point, 2 runs (62 atoms, 24 k-points, spin-polarised): 13 to 14 s each on 16 vCPUs (AMD EPYC).", "r²SCAN+rVV10 relaxation, 5 runs (62 atoms): from 9 s (16 k-points, 2 steps) to 36 s (24 k-points, 15 steps) on 16 vCPUs (AMD EPYC), summing to 92 s.", "r²SCAN+rVV10 single point with band energies, 3 runs (62 atoms, 24 k-points): from 8 s (bands at 15 k-points) to 21 s (bands at 102 k-points) on 16 vCPUs (AMD EPYC), summing to 46 s.", "Together these used 49 vCPU-minutes."]}}